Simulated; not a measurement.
{"formula": "Ba2MgBi2", "space_group": "Cmc2_1", "property": "phonon spectrum", "method": {"name": "harmonic phonons by finite displacements in r²SCAN+rVV10", "program": "The DFT code for the forces and phonopy 4.13 for the interpolation, with our own scripts for the force constants and sums", "known_error": "In our tests of r²SCAN on insulators without moments, the highest optical frequency at Γ, without any longitudinal shift, was typically 1.3% from the measured one (91 crystals) and the entropy at 298 K 1.2% (62), with nine in ten within about 6 and 4%, but one soft polar mode was 30% too low."}, "notes": ["The force constants are from frozen waves at 6 distinct wavevectors, on a superlattice that is at least 9 Å across.", "The LO–TO splitting is from Born charges and ε∞ found by perturbation theory with r²SCAN.", "The optical frequencies at Γ are without the shift of the longitudinal modes.", "On a superlattice under 10 Å across the displacements may be off by 5% or more, since it has few of the long waves on which they rest.", "The sums over the modes are given whether or not the crystal survives to each temperature, and leave out anharmonicity and thermal expansion.", "An instability between the calculated wavevectors could be missed, as could a weak one to a uniform strain.", "The Debye temperature is that of a Debye spectrum with the same mean frequency, and can lie far from the usual one, which rests on the sound waves.", "The dispersion's lines are in the reciprocal axes of the conventional cell, and run from Γ up to the wave that doubles the primitive cell. A point with * is interpolated, which is least sure for the lowest branches, and can make a real mode imaginary. At ζ = 0 the longitudinal modes have their shift for that direction. On a superlattice under 10 Å across, a low mode with * can be off by half or more, as one was in our test of HfVGe.", "Wavevectors q are in the reciprocal axes of the conventional cell. After ≡ comes the shortest equivalent one.", "The vibrations are calculated without spin–orbit coupling, which can shift them with such heavy atoms.", "The remaining notes are on the crystal's structure and ground state.", "The ground state's two gaps alone don't show whether spin–orbit coupling has inverted the bands.", "Without spin–orbit coupling, the gap in r²SCAN+rVV10 of a compound of Pb, Bi or Po can be far wider than the real one, as it is in PbTe and Bi₂Te₃.", "With spin–orbit coupling a gap in r²SCAN+rVV10 is usually too narrow, unless the bands are inverted, so it needn't be nearer the real one than the gap without."], "structure": {"cell": {"a": 4.996, "b": 18.659, "c": 8.538}, "sites": [["Ba", "4a", 0, 0.0325, 0], ["Ba", "4a", 0, 0.205, 0.3254], ["Mg", "4a", 0, 0.4076, 0.148], ["Bi", "4a", 0, 0.1686, 0.7278], ["Bi", "4a", 0, 0.4372, 0.7929]], "relaxed_in": "r²SCAN+rVV10", "starting_structure": "a calculated one from the Open Quantum Materials Database"}, "values": {"has_imaginary_modes": false, "highest_frequency_cm-1": 236, "optical_frequencies_at_gamma_cm-1": [41, 46, 47, 52, 56, 64, 67, 68, 76, 76, 78, 79, 80, 81, 91, 93, 94, 97, 97, 98, 107, 140, 167, 212, 216, 218, 219], "highest_longitudinal_frequency_at_gamma_cm-1": 229, "frequencies_at_zone_boundary_cm-1": {"q = (1, 0, 1/2) ≡ (0, 1, 1/2)": [20, 20, 41, 41, 49, 49, 53, 53, 56, 56, 68, 68, 79, 79, 81, 81, 90, 90, 92, 92, 96, 96, 107, 107, 158, 158, 218, 218, 218, 218], "q = (1, 0, 0) ≡ (0, 1, 0)": [21, 31, 35, 39, 42, 49, 50, 52, 53, 69, 70, 71, 77, 78, 78, 80, 83, 92, 92, 95, 97, 97, 110, 111, 141, 165, 217, 218, 218, 219], "q = (0, 0, 1/2)": [21, 21, 34, 34, 36, 36, 57, 57, 60, 60, 75, 75, 76, 76, 81, 81, 87, 87, 93, 93, 97, 97, 107, 107, 160, 160, 218, 218, 218, 218], "q = (1/2, 1/2, 1/2)": [27, 27, 49, 49, 55, 55, 63, 63, 65, 65, 69, 69, 80, 80, 85, 85, 89, 89, 95, 95, 98, 98, 103, 103, 159, 159, 200, 200, 233, 233], "q = (1/2, 1/2, 0)": [41, 42, 44, 51, 52, 56, 62, 63, 63, 66, 66, 74, 75, 81, 83, 83, 86, 91, 92, 95, 95, 97, 102, 108, 149, 168, 192, 204, 229, 236]}, "dispersion_cm-1": {"(ζ, 0, 0)": {"ζ = 0": [0, 0, 0, 41, 46, 47, 52, 56, 64, 67, 68, 76, 77, 78, 79, 80, 81, 91, 93, 94, 97, 97, 107, 114, 140, 167, 212, 216, 219, 229], "ζ = 1/2*": [42, 42, 44, 48, 56, 57, 59, 63, 63, 66, 68, 71, 76, 81, 82, 86, 86, 90, 91, 96, 96, 97, 102, 108, 149, 168, 192, 204, 229, 236], "ζ = 1": [21, 31, 35, 39, 42, 49, 50, 52, 53, 69, 70, 71, 77, 78, 78, 80, 83, 92, 92, 95, 97, 97, 110, 111, 141, 165, 217, 218, 218, 219]}, "(0, ζ, 0)": {"ζ = 0": [0, 0, 0, 41, 46, 47, 52, 56, 64, 67, 69, 76, 76, 79, 80, 81, 83, 91, 93, 97, 97, 98, 104, 115, 140, 168, 216, 218, 218, 219], "ζ = 1/2*": [13, 18, 25, 40, 46, 47, 50, 54, 61, 69, 69, 73, 75, 78, 80, 81, 82, 92, 93, 95, 97, 97, 107, 113, 141, 166, 217, 218, 218, 219], "ζ = 1": [21, 31, 35, 39, 42, 49, 50, 52, 53, 69, 70, 71, 77, 78, 78, 80, 83, 92, 92, 95, 97, 97, 110, 111, 141, 165, 217, 218, 218, 219]}, "(0, 0, ζ)": {"ζ = 0": [0, 0, 0, 42, 46, 47, 52, 56, 64, 67, 68, 76, 77, 78, 79, 80, 81, 91, 93, 94, 97, 98, 107, 108, 153, 167, 212, 218, 218, 219], "ζ = 1/4*": [13, 19, 21, 38, 40, 43, 49, 57, 65, 69, 70, 76, 76, 77, 78, 80, 87, 89, 91, 95, 96, 97, 107, 108, 155, 165, 215, 218, 218, 219], "ζ = 1/2": [21, 21, 34, 34, 36, 36, 57, 57, 60, 60, 75, 75, 76, 76, 81, 81, 87, 87, 93, 93, 97, 97, 107, 107, 160, 160, 218, 218, 218, 218]}}, "density_of_states": {"bin_width_cm-1": 20, "percent_of_modes": [1, 8, 17, 22, 25, 8, 0, 4, 3, 1, 7, 6]}, "mean_frequency_cm-1": 97, "mean_frequency_by_element_cm-1": {"Ba": 78, "Mg": 189, "Bi": 69}, "debye_temperature_of_the_mean_frequency_K": 185, "widest_gap_cm-1": 25, "branch_groups": [{"branches": 24, "range_cm-1": [0, 115], "kinetic_energy_percent": {"Ba": 49, "Bi": 49}}, {"branches": 2, "range_cm-1": [140, 168], "kinetic_energy_percent": {"Mg": 89}}, {"branches": 4, "range_cm-1": [192, 236], "kinetic_energy_percent": {"Mg": 94}}], "zero_point_energy_meV_per_atom": 18.0, "vibrational_free_energy_meV_per_atom": {"50 K": 16, "100 K": 7, "200 K": -26, "298 K": -70, "600 K": -251, "1000 K": -550}, "vibrational_entropy_J_per_K_mol_atoms": {"50 K": 10.5, "100 K": 23.0, "200 K": 38.6, "298 K": 48.2, "600 K": 65.4, "1000 K": 78.1}, "isochoric_heat_capacity_J_per_K_mol_atoms": {"50 K": 14.7, "100 K": 20.8, "200 K": 23.7, "298 K": 24.4, "600 K": 24.8, "1000 K": 24.9}, "isochoric_specific_heat_at_298_K_J_per_g_K": 0.17, "mean_on_site_force_constant_N_per_m": {"Ba": 55, "Mg": 54, "Bi": 68}, "rms_displacement_along_one_axis_at_298_K_Å": {"Ba": 0.128, "Mg": 0.128, "Bi": 0.117}, "rms_displacement_along_one_axis_at_0_K_Å": {"Ba": 0.043, "Mg": 0.065, "Bi": 0.038}, "rms_displacement_by_axis_at_298_K_Å": {"Ba": {"a": 0.115, "b": 0.129, "c": 0.138}, "Mg": {"a": 0.113, "b": 0.129, "c": 0.141}, "Bi": {"a": 0.102, "b": 0.117, "c": 0.132}}}, "ground_state": {"method": "r²SCAN+rVV10", "program": "dft", "energy_above_hull_meV_per_atom": 0, "magnetic_order": "none"}, "notes_on_the_results": {"notes": ["The zone's boundary is listed only where a wave doubles the cell. The softest mode there has 53% of its kinetic energy on Bi and 45% on Ba."]}, "run_times": {"this_property": ["r²SCAN+rVV10 single point, 81 runs: from 12 s (10 atoms, 192 k-points) to 65 s (20 atoms, 96 k-points) on 16 vCPUs (AMD EPYC), summing to 59 min.", "r²SCAN DFPT permittivity and Born charges with their ground state (10 atoms, 60 k-points, 540-point k-mesh for the density and further k-points of its own for the field's response): 2.7 min on 16 vCPUs (AMD EPYC).", "phonopy, phonon spectrum and thermal properties from given force constants (10 atoms): 2 s on 4 vCPUs (Intel Xeon).", "phonopy, phonon density of states from given force constants (10 atoms): 2 s on 4 vCPUs (Intel Xeon).", "phonopy, phonon dispersion from given force constants (10 atoms): 1 s on 4 vCPUs (Intel Xeon).", "Together these used 16 vCPU-hours."]}}